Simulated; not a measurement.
{"formula": "Cs2Mo3O10", "space_group": "C2/c", "property": "refractive index and optical absorption", "method": {"name": "r²SCAN by independent particles, moved to HSE06's gap, without excitons, local fields, phonons or spin–orbit coupling", "program": "dft", "known_error": "In our tests on 54 crystals with direct gaps over 1.2 eV, it missed the refractive index measured below the gap by 3% on average, while Abbe numbers were about a quarter too high, and absorption near the edge was often only half the measured."}, "notes": ["The onsets share the error of HSE06's gap. In our tests on 35 oxides of early transition metals to which it gave over 4 eV, HSE06's gap was always wider than the measured one, mostly an edge of absorption, by 1.0 eV on average.", "Coordinates of k are in the reciprocal axes of the conventional cell.", "The remaining notes are on the crystal's structure and ground state.", "In a wide-gap oxide of Ti, V, Nb, Ta, Mo or W, the gap in r²SCAN is typically 0 to 15% below the measured edge of absorption, by our tests."], "values": {"refractive_index_at_long_wavelengths": 1.88, "electronic_permittivity": 3.52, "refractive_index_at_589_nm": 1.92, "refractive_index_at_589_nm_by_polarisation": {"at 16° from a": 1.9, "along b": 1.92, "at 23° from c": 1.95}, "birefringence_at_long_wavelengths": 0.043, "birefringence_at_589_nm": 0.046, "abbe_number": 27, "onset_of_direct_absorption_at_1_per_μm_eV": 5.01, "onset_above_band_gap_eV": 0.08, "onset_of_direct_absorption_at_10_per_μm_eV": 5.14, "direct_absorption_at_589_nm_per_μm": 0, "efficiency_of_an_ideal_solar_cell_0.5_μm_thick_by_direct_absorption_percent": 0.0}, "structure": {"cell": {"a": 14.548, "b": 8.536, "c": 9.506, "beta": 97.03}, "sites": [["Cs", "8f", 0.178, 0.0775, 0.1616], ["Mo", "4e", 0, 0.7684, 0.25], ["Mo", "8f", 0.1051, 0.4339, 0.5249], ["O", "8f", 0.0238, 0.4312, 0.904], ["O", "8f", 0.0473, 0.1062, 0.88], ["O", "8f", 0.1159, 0.2934, 0.684], ["O", "8f", 0.1419, 0.3137, 0.3987], ["O", "8f", 0.1927, 0.4355, 0.0789]], "relaxed_in": "r²SCAN", "starting_structure": "a measured one from the Crystallography Open Database"}, "ground_state": {"method": "r²SCAN", "program": "dft", "energy_above_hull_meV_per_atom": 0, "magnetic_order": "none"}, "notes_on_the_results": {"notes": ["Every transition is moved up by 1.10 eV, which makes the least direct gap 5.01 eV, as in HSE06. The band gap in HSE06 is 4.93 eV, and without phonons nothing is absorbed between the two.", "The transition across r²SCAN's least direct gap, at a point near k = (0.53, 0, 0.3), is weak: its Kane energy 2|p|²/m is 0.02 eV, as a mean over polarisations. That is summed over the 2 transitions within about 0.03 eV of the lowest. The first transition at that point whose mean Kane energy is 1 eV or more lies 0.53 eV higher.", "The polarisations' onsets lie close together: their spread, from where one reaches 1 per μm to where all do, is 0.05 eV.", "Up to 12 eV, the mean ε₂, smoothed, has 6 peaks, of which the lowest in energy and the most prominent are 4.6 at 5.7 eV, 4.4 at 7.5 eV, 4.0 at 9.9 eV and 3.7 at 11.0 eV."]}, "run_times": {"this_property": ["HSE06 single point with band energies (30 atoms, 15 k-points, bands at 7 k-points): 65 s on 16 vCPUs (AMD EPYC).", "r²SCAN single point with independent-particle optics, 2 runs (30 atoms, 36 k-points): 26 s (1 k-point for the optics, 90 empty bands) and 11 min (143 empty bands) on 16 vCPUs (AMD EPYC).", "Together these used 3.2 vCPU-hours."]}}